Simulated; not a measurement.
{"formula": "AlGeO3", "space_group": "P-31m", "property": "quasiparticle band gap", "method": {"name": "G₀W₀ from r²SCAN, without phonons or spin–orbit coupling, but for the values that name the coupling", "program": "dft", "known_error": "In our tests on 25 oxides such as SnO₂, CaO and LaAlO₃, G₀W₀ from r²SCAN missed 12 measured band gaps by 0.4 eV on average, either way, and lay 0.3 above 13 edges of absorption."}, "notes": ["For the gap with spin–orbit coupling, each band edge is moved as the coupling moves it in r²SCAN.", "Excitons absorb light below this gap: by some tens of meV in a covalent semiconductor, by up to several tenths of an eV in an oxide, and by 1 to 4 eV where molecular ions or separate groups, such as NO₂⁻ or VO₄³⁻, hold them.", "The DFT code gives the quasiparticle levels, and our own scripts extrapolate them in plane waves and k-points and interpolate them onto a denser mesh of k-points."], "values": {"band_gap_eV": 6.24, "gap_type": "direct", "valence_top_at": "A", "conduction_bottom_at": "A", "least_direct_gap_eV": 6.24, "numerical_error_eV": 0.07, "quasiparticle_weight_at_valence_top": 0.81, "quasiparticle_weight_at_conduction_bottom": 0.84, "gap_between_the_same_states_in_r²SCAN_eV": 4.1, "gap_between_the_same_states_with_bare_exchange_eV": 13.0, "band_gap_with_spin_orbit_eV": 6.24, "least_direct_gap_with_spin_orbit_eV": 6.24}, "structure": {"cell": {"a": 4.822, "c": 5.785}, "sites": [["Al", "2c", "1/3", "2/3", 0], ["Ge", "2e", 0, 0, 0.2916], ["O", "6k", 0.3446, 0, 0.1798]], "relaxed_in": "r²SCAN", "starting_structure": "a calculated one from the Open Quantum Materials Database"}, "ground_state": {"method": "r²SCAN", "program": "dft", "energy_above_hull_meV_per_atom": 19, "band_gap_eV": 4.1, "magnetic_order": "none"}, "notes_on_the_results": {"notes": ["On 64 k-points, with the screening and the empty bands cut off at 100 eV, G₀W₀'s gap is an unconverged 6.17 eV. Extrapolating the mesh, from 24 and 64 points, changes that by −0.02 eV. Extrapolating the basis, by runs with harder PAW files and cutoffs of up to 400 eV on a coarser mesh, and by a remainder that is fitted to higher cutoffs in small cells, changes it by +0.09 eV. The numerical error is about ±0.07 eV, mostly from the basis.", "Spin–orbit coupling changes r²SCAN's gap by under 0.02 eV."]}, "run_times": {"this_property": ["G₀W₀@r²SCAN quasiparticle energies with their ground state, 5 runs (10 atoms): from 4 s (3 k-points, 299 bands, 100 eV screening cutoff) to 26 s (3 k-points, 1,152 bands, 260 eV screening cutoff) on 4 vCPUs (AMD EPYC), summing to 62 s.", "G₀W₀@r²SCAN quasiparticle energies with their ground state (10 atoms, 3 k-points, 2,159 bands, 400 eV screening cutoff): 17 s on 16 vCPUs (AMD EPYC).", "r²SCAN single point with band energies (10 atoms, 81 k-points, bands at 13 k-points): 3 s on 4 vCPUs (Intel Xeon 6975P-C).", "r²SCAN+SOC single point with band energies (10 atoms, 81 k-points, with a search for the band edges over many further k-points): 21 s on 4 vCPUs (Intel Xeon Platinum 8488C).", "Together these used 10 vCPU-minutes."]}}